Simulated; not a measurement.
{"formula": "Hf3PdAl3Ge2", "space_group": "P-62m", "property": "relaxed structure and formation energy", "method": {"name": "r²SCAN", "program": "dft", "known_error": "On alloys and other crystals with few anions or none in our tests, it missed measured formation enthalpies by 0.05 eV per atom and volumes by 1.5% on average. Its competing phases and elements may have used any of our builds. Put on one zero, their energies agreed within 0.13 meV per atom in nine of ten, but about one magnetic run in fifty ended in another state."}, "notes": ["A learned potential took the relaxation's first steps, and DFT finished it. No distortion of lower symmetry was looked for, except any that an order of spins or orbitals brings, so the crystal may be unstable against one.", "The values with spin–orbit coupling rest on a further run, with no atom moved. All the others leave it out.", "The hull is built from a list of measured and predicted phases of these elements, in the same method. Most of those were relaxed by a learned potential and then loosely by DFT, which in a few left the potential's cell as it was.", "In our tests the cohesive energies of 22 transition metals missed by 0.4 eV per atom on average, and a compound carries its elements' errors in proportion.", "The states at the Fermi level are averaged over about 0.1 eV.", "Our list of phases has no other structure of this formula, so none was compared."], "structure": {"cell": {"a": 6.784, "c": 3.856}, "sites": [["Hf", "3f", 0.406, 0, 0], ["Pd", "1a", 0, 0, 0], ["Al", "3g", 0.7561, 0, 0.5], ["Ge", "2d", "1/3", "2/3", 0.5]], "relaxed_in": "r²SCAN", "before_relaxation": {"source": "a calculated one from the Alexandria database", "space_group": "P-62m", "cell": {"a": 6.819, "c": 3.88}, "sites": [["Hf", "3f", 0.4077, 0, 0], ["Pd", "1a", 0, 0, 0], ["Al", "3g", 0.7558, 0, 0.5], ["Ge", "2d", "1/3", "2/3", 0.5]]}}, "values": {"formation_energy_eV_per_atom": -0.607, "energy_above_hull_meV_per_atom": 95, "cohesive_energy_eV_per_atom": 5.24, "band_gap_eV": 0.0, "states_at_fermi_level_per_eV_per_atom": 0.48, "unenhanced_sommerfeld_coefficient_mJ_per_K2_per_mol_of_atoms": 1.13, "density_g_per_cm3": 9.38, "volume_Å3_per_atom": 17.08, "magnetic_order": "none", "formation_energy_with_spin_orbit_eV_per_atom": -0.611, "band_gap_with_spin_orbit_eV": 0.0, "states_at_fermi_level_with_spin_orbit_per_eV_per_atom": 0.49, "dimensions_of_bonding": 3, "is_polar": false, "nearest_neighbours_Å": {"Pd–Al": 2.54, "Al–Ge": 2.62, "Hf–Pd": 2.75}, "neighbours": {"Hf": "1 Pd at 2.75 Å, 4 Ge at 2.82 Å, 6 Al (2 at 3.06 and 4 at 3.08 Å) and 4 Hf at 3.57 Å", "Pd": "6 Al at 2.54 Å and 3 Hf at 2.75 Å", "Al": "2 Pd at 2.54 Å, 2 Ge at 2.62 Å, 2 Al at 2.87 Å and 6 Hf (2 at 3.06 and 4 at 3.08 Å)", "Ge": "3 Al at 2.62 Å and 6 Hf at 2.82 Å"}, "shortest_distances_of_other_pairs_Å": {"Pd–Pd": 3.86, "Ge–Ge": 3.86}, "lowest_mixture_of_other_formulas": [{"formula": "Hf5Ge4", "space_group": "Pnma", "share_of_atoms": 0.5, "formation_energy_eV_per_atom": -0.763, "structure_is_from": "the Materials Project"}, {"formula": "Pd2Al3", "space_group": "P-3m1", "share_of_atoms": 0.278, "formation_energy_eV_per_atom": -0.804, "structure_is_from": "the Materials Project"}, {"formula": "HfAl3", "space_group": "I4/mmm", "share_of_atoms": 0.222, "formation_energy_eV_per_atom": -0.439, "structure_is_from": "the Materials Project"}], "energy_above_that_mixture_meV_per_atom": 95}, "notes_on_the_results": {"notes": ["The formation energy is relative to hcp Hf, fcc Pd (ferromagnetic in r²SCAN, unlike the real metal; the moments lower that metal by about 10 meV per Pd atom), fcc Al and diamond Ge.", "No lower state came from starting with parallel or opposed spins. The first, coarse run had moments, which died in the relaxation."]}, "run_times": {"relaxation_and_ground_state": ["The learned potential PET-MAD, first guess at the structure, which DFT may not use (9 atoms): 13 s on 4 vCPUs (AMD EPYC).", "r²SCAN single point, 11 runs: from 12 s (9 atoms, 270 k-points, light settings) to 70 s (18 atoms, 135 k-points, spin-polarised, light settings) on 4 vCPUs (Intel Xeon), summing to 5.3 min.", "r²SCAN single point, 3 runs (18 atoms, spin-polarised, light settings): from 33 s (180 k-points) to 36 s (162 k-points) on 16 vCPUs (Intel Xeon), summing to 1.7 min.", "r²SCAN relaxation, 2 runs (9 atoms, 360 k-points, spin-polarised, 7 steps): 18 to 34 s each on 16 vCPUs.", "r²SCAN single point with band energies (9 atoms, 360 k-points, bands at 144 k-points): 8 s on 16 vCPUs (AMD EPYC).", "r²SCAN single point with density of states (9 atoms, 200 k-points, 1,600-point k-mesh for the density of states): 36 s on 4 vCPUs (Intel Xeon).", "r²SCAN+SOC single point with density of states (9 atoms, 200 k-points, 1,600-point k-mesh for the density of states): 28 s on 16 vCPUs (Intel Xeon).", "Together these used 75 vCPU-minutes."]}}